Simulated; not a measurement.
{"formula": "BN", "space_group": "F-43m", "property": "a dopant's or impurity's charge states, levels and formation energy", "of": {"defect": "As on B's site"}, "series": ["Guests on B's site in BN (F-43m)", "As on B's site in different crystals"], "results": {"r²SCAN": {"method": {"name": "r²SCAN supercell at one k-point, searched from several starting structures in PBEsol, corrected for its size, and set against HSE06's band edges, with the energies of the states that are stable or nearly so from a larger supercell of 280 atoms", "program": "VASP 6.6.1 for the supercells and the alignment of the band edges, and our DFT code for the host's permittivities, gap in HSE06 and competing phases, with our own scripts for the search, the relaxations and the size correction", "known_error": "As it's run here, against 16 measured levels of s and p elements on a site (12 in Si or Ge), this method was 0.09 eV off on average, or 7% of the gap (34% at worst), where guessing mid-gap is 31% off. That passed our mark. It gave no value for 2 more. The tests of the method as it's run here weren't blind: the calculation, and our rules for which values count, were refined after results on those cases had been seen, though nothing was fitted to them. Formation energies were checked only for 8 interstitial 3d metals in Si, and were 0.43 eV (16%) from measured ones on average, and mostly too low.", "formation_energies": "They are VASP's, all lowered by 0.12 eV, which is our DFT code's difference from it on single points at a charge of +2, each with its own elements. That is because VASP's PAW files here are lighter."}, "values": {"host_band_gap_in_HSE06_eV": 5.79, "stable_charges": [2, 1, 0], "further_charges_may_be_stable": true, "transition_levels": [{"charges": "+2/+1", "above_valence_band_eV": 3.98, "below_conduction_band_eV": 1.81}, {"charges": "+1/0", "above_valence_band_eV": 4.42, "below_conduction_band_eV": 1.37}], "formation_energy_with_fermi_level_at_valence_band_top_eV": {"+2": 2.46, "+1": 6.44, "0": 10.87}, "formation_energy_with_fermi_level_in_mid_gap_eV": 8.25, "growth_for_these_energies": {"favours_the_defect": "most", "chemical_potentials_from_elements_at_0_K_eV": {"As": 0.0, "B": -1.6}, "in_equilibrium_with": ["elemental As", "N₂ gas at 1000 K and 1 bar"]}, "unpaired_electrons": {"+2": 0, "+1": 1, "0": 0}}, "bader_charges": {"method": "Bader's partition of r²SCAN's density in our DFT code, on VASP's structures and spins, in units of e. They are usually much smaller than formal charges.", "by_the_cell's_charge": {"+2": {"guest": 2.45, "atom_that_it_replaces": 2.26, "nearest_neighbours": [{"element": "N", "count": 4, "mean_charge": -1.95, "in_the_perfect_crystal": -2.26}]}, "+1": {"guest": 2.03, "atom_that_it_replaces": 2.26, "nearest_neighbours": [{"element": "N", "count": 4, "mean_charge": -2.02, "in_the_perfect_crystal": -2.26}]}, "0": {"guest": 1.64, "atom_that_it_replaces": 2.26, "nearest_neighbours": [{"element": "N", "count": 4, "mean_charge": -2.09, "in_the_perfect_crystal": -2.26}]}}}, "second_code": {"method": "Our DFT code repeated the stable states in r²SCAN as single points on VASP's structures and spins, with its own PAW files and its own energies of the elements. It then searched each for a lower electronic state, with the spin free and the atoms held. The structures, the band edges, any change in a larger supercell and any hydrogen-like estimate are taken from the first calculation, so those aren't checked.", "levels_above_valence_band": {"(+2/+1)": {"VASP_eV": 3.98, "dft_eV": 4.0, "difference_as_percent_of_the_gap": 0.3}, "(+1/0)": {"VASP_eV": 4.42, "dft_eV": 4.41, "difference_as_percent_of_the_gap": -0.3}}, "formation_energy_from_the_elements_in_mid_gap": {"VASP_eV": 9.97, "dft_eV": 9.85, "difference_as_percent": -1.2}, "search_by_charge": {"+2": "It found no state more than 0.05 eV lower.", "+1": "It found no state more than 0.05 eV lower.", "0": "It found no state more than 0.05 eV lower."}}, "g0w0": {"method": "Our DFT code ran G₀W₀ from r²SCAN, without spin–orbit coupling, on the host's own cell, with a k-mesh of 6×6×6, and on the defect's closed shells, with the supercell's 128 sites and one k-point. A closed shell's quasiparticle gives the level with the atoms held, and our own code corrects that for the cell's size, taking its charge as a point. VASP's energy of the relaxation that follows is added where an electron leaves, and subtracted where one arrives. A level that takes several electrons at once is the mean of its steps. These levels weren't converged in the cell's size or checked against measurements, and a d or f level can depend strongly on the functional from which G₀W₀ starts.", "host's_gap_eV": 6.64, "levels": {"(+2/+1)": {"r²SCAN's_level_as_percent_of_HSE06's_gap": 69, "G₀W₀'s_level_above_its_valence_band_eV": 4.43, "as_percent_of_its_gap": 67, "steps": [{"from_charge": 2, "to_charge": 1, "G₀W₀'s_level_with_the_atoms_held_eV": 5.63, "r²SCAN's_relaxation_energy_eV": 1.18, "change_in_a_larger_supercell_eV": -0.02}]}, "(+1/0)": {"r²SCAN's_level_as_percent_of_HSE06's_gap": 76, "G₀W₀'s_level_above_its_valence_band_eV": 4.8, "as_percent_of_its_gap": 72, "steps": [{"from_charge": 0, "to_charge": 1, "G₀W₀'s_level_with_the_atoms_held_eV": 3.88, "r²SCAN's_relaxation_energy_eV": 0.97, "change_in_a_larger_supercell_eV": -0.05}]}}}}, "HSE06": {"method": {"name": "HSE06 supercell at one k-point, with the atoms relaxed from where r²SCAN left them after a search in PBEsol, and corrected for its size, with r²SCAN's changes of energy in a larger supercell of 280 atoms", "program": "Our DFT code, after the semilocal runs in VASP 6.6.1, with our own scripts for the search, the relaxations and the size correction", "known_error": "As it's run here, against 18 measured levels of s and p elements on a site (13 in Si or Ge), this method was 0.08 eV off on average, or 9% of the gap (36% at worst), and mostly too high, where guessing mid-gap is 32% off. That passed our mark. The tests of the method as it's run here weren't blind: the calculation, and our rules for which values count, were refined after results on those cases had been seen, though nothing was fitted to them."}, "values": {"host_band_gap_eV": 5.79, "stable_charges": [2, 1, 0], "further_charges_may_be_stable": true, "transition_levels": [{"charges": "+2/+1", "above_valence_band_eV": 3.96, "below_conduction_band_eV": 1.83}, {"charges": "+1/0", "above_valence_band_eV": 4.31, "below_conduction_band_eV": 1.48}], "capture_of_a_carrier": {"charge_before": 1, "captures": "hole", "zero_phonon_line_eV": 3.96, "relaxation_energy_eV": 1.43, "mean_phonon_energy_meV": 97, "huang_rhys_factor": 14.8, "classical_barrier_to_nonradiative_capture_eV": 1.12, "emission_peak_if_radiative_eV": 2.53, "emission_width_at_300_K_eV": 0.9}}}, "DD-RSH-CAM": {"method": {"name": "DD-RSH-CAM supercell at one k-point, with the atoms relaxed from where r²SCAN left them after a search in PBEsol, and corrected for its size, with r²SCAN's changes of energy in a larger supercell of 280 atoms", "program": "Our DFT code, after the semilocal runs in VASP 6.6.1, with our own scripts for the search, the relaxations and the size correction", "known_error": "As it's run here, against 16 measured levels of s and p elements on a site (13 in Si or Ge), this method was 0.10 eV off on average, or 10% of the gap (42% at worst), and mostly too high, where guessing mid-gap is 31% off. That passed our mark. It gave no value for 2 more. The tests of the method as it's run here weren't blind: the calculation, and our rules for which values count, were refined after results on those cases had been seen, though nothing was fitted to them."}, "values": {"host_band_gap_eV": 6.54, "stable_charges": [2, 1, 0], "further_charges_may_be_stable": true, "transition_levels": [{"charges": "+2/+1", "above_valence_band_eV": 4.52, "below_conduction_band_eV": 2.02}, {"charges": "+1/0", "above_valence_band_eV": 4.88, "below_conduction_band_eV": 1.66}], "capture_of_a_carrier": {"charge_before": 1, "captures": "hole", "zero_phonon_line_eV": 4.52, "relaxation_energy_eV": 1.45, "mean_phonon_energy_meV": 98, "huang_rhys_factor": 14.9, "classical_barrier_to_nonradiative_capture_eV": 1.61, "emission_peak_if_radiative_eV": 3.06, "emission_width_at_300_K_eV": 0.91}}}}, "formation_energy_from_the_elements_in_mid_gap": {"about": "The guest comes from its element at 0 K, and any atom that it replaces returns to its own, so no compound limits their chemical potentials. The Fermi level is in the middle of HSE06's gap, and each method has its own lowest charge there. The elements have r²SCAN's structures and magnetic orders in each method, but for weak moments and moves worth under 0.05 eV, and any change that r²SCAN found in a larger supercell is added in each. Unless it's noted otherwise, the r²SCAN and rev-vdW-DF2 values are VASP's, shifted by our DFT code's difference from it on single points in r²SCAN. The HSE06 value comes from the same code and supercells as its levels, with no dispersion forces. The rev-vdW-DF2 value comes from single points in VASP on r²SCAN's structures and spins, at each charge within 0.5 eV of the lowest in r²SCAN. HSE06's and rev-vdW-DF2's formation energies haven't been checked against measurements.", "r²SCAN": {"program": "VASP, shifted towards our DFT code", "charge": 2, "energy_eV": 9.85}, "HSE06": {"program": "our DFT code", "charge": 2, "energy_eV": 9.84, "by_charge_with_fermi_level_at_valence_band_top_eV": {"+2": 4.05, "+1": 8.01, "0": 12.32}}, "rev-vdW-DF2": {"program": "VASP, shifted towards our DFT code", "charge": 2, "energy_eV": 10.2}, "agreement": {"on_the_sign": "they agree", "spread_eV": 0.36, "spread_as_percent_of_the_mean_size": 4}}, "explaining_quantities": {"about": "These are for the first supercell, and the charges that came out stable, except those whose energy is only an estimate. Each functional relaxes from the last one's structure, and stops once it's predicted to gain under 8 meV more (16 in r²SCAN, after its first step), so distances may be a few hundredths of an Å off its own minimum, or still the last one's. One k-point can split bonds that should be equal, by as much as 6% for a soft centre in a narrow gap, and so a splitting of that size doesn't show a real distortion. A guest's move off its site may be false too. Orbitals are Kohn–Sham ones at the supercell's one k-point, which misses the band edges, and count from that functional's own valence-band top with no correction for the cell's charge, so they aren't transition levels. The nearest atoms needn't all be bonded.", "host_band_edges_on_r²SCAN's_structure_with_the_mean_potentials_aligned": {"r²SCAN": {"valence_band_top_eV": 0.0, "conduction_band_bottom_eV": 4.98}, "HSE06": {"valence_band_top_eV": -0.7, "conduction_band_bottom_eV": 5.09}}, "host_static_permittivity_in_r²SCAN_principal_values": [6.9, 6.9, 6.9], "r²SCAN": {"moments_and_shares": "within VASP's atomic spheres", "nearest_atoms_of_the_replaced_atom_Å": {"N": [1.56, 1.56, 1.56, 1.56]}, "by_charge": {"+2": {"nearest_atoms_Å": {"N": [1.73, 1.73, 1.73, 1.73]}, "guest_off_its_site_Å": 0.0, "largest_move_of_a_host_atom_Å": 0.17, "the_cell's_moment_μB": 0, "highest_filled_orbital": {"eV": -0.32, "percent_on_the_guest": 0}, "lowest_empty_orbital": {"eV": 5.02, "percent_on_the_guest": 26}}, "+1": {"nearest_atoms_Å": {"N": [1.76, 1.76, 1.76, 1.82]}, "guest_off_its_site_Å": 0.2, "largest_move_of_a_host_atom_Å": 0.26, "the_cell's_moment_μB": 1, "moment_on_the_guest_μB": 0.24, "highest_filled_orbital": {"eV": 3.32, "percent_on_the_guest": 37}, "lowest_empty_orbital": {"eV": 4.83, "percent_on_the_guest": 33}}, "0": {"nearest_atoms_Å": {"N": [1.8, 1.8, 1.8, 1.93]}, "guest_off_its_site_Å": 0.36, "largest_move_of_a_host_atom_Å": 0.32, "the_cell's_moment_μB": 0, "highest_filled_orbital": {"eV": 3.47, "percent_on_the_guest": 35}, "lowest_empty_orbital": {"eV": 5.65, "percent_on_the_guest": 6}}}}, "HSE06": {"moments_and_shares": "Hirshfeld's and Voronoi's, in our DFT code", "nearest_atoms_of_the_replaced_atom_Å": {"N": [1.56, 1.56, 1.56, 1.56]}, "by_charge": {"+2": {"nearest_atoms_Å": {"N": [1.73, 1.73, 1.73, 1.73]}, "guest_off_its_site_Å": 0.0, "largest_move_of_a_host_atom_Å": 0.17, "the_cell's_moment_μB": 0, "highest_filled_orbital": {"eV": -0.35, "percent_on_the_guest": 0}, "lowest_empty_orbital": {"eV": 5.88, "percent_on_the_guest": 13}}, "+1": {"nearest_atoms_Å": {"N": [1.77, 1.77, 1.77, 1.83]}, "guest_off_its_site_Å": 0.21, "largest_move_of_a_host_atom_Å": 0.27, "the_cell's_moment_μB": 1, "moment_on_the_guest_μB": 0.3, "highest_filled_orbital": {"eV": 3.49, "percent_on_the_guest": 29}, "lowest_empty_orbital": {"eV": 5.66, "percent_on_the_guest": 22}}, "0": {"nearest_atoms_Å": {"N": [1.8, 1.8, 1.8, 1.94]}, "guest_off_its_site_Å": 0.36, "largest_move_of_a_host_atom_Å": 0.33, "the_cell's_moment_μB": 0, "highest_filled_orbital": {"eV": 3.64, "percent_on_the_guest": 27}, "lowest_empty_orbital": {"eV": 6.49, "percent_on_the_guest": 3}}}}, "DD-RSH-CAM": {"moments_and_shares": "Hirshfeld's and Voronoi's, in our DFT code", "nearest_atoms_of_the_replaced_atom_Å": {"N": [1.56, 1.56, 1.56, 1.56]}, "by_charge": {"+2": {"nearest_atoms_Å": {"N": [1.72, 1.72, 1.73, 1.73]}, "guest_off_its_site_Å": 0.0, "largest_move_of_a_host_atom_Å": 0.16, "the_cell's_moment_μB": 0, "highest_filled_orbital": {"eV": -0.36, "percent_on_the_guest": 0}, "lowest_empty_orbital": {"eV": 6.69, "percent_on_the_guest": 12}}, "+1": {"nearest_atoms_Å": {"N": [1.76, 1.77, 1.77, 1.83]}, "guest_off_its_site_Å": 0.21, "largest_move_of_a_host_atom_Å": 0.26, "the_cell's_moment_μB": 1, "moment_on_the_guest_μB": 0.3, "highest_filled_orbital": {"eV": 3.63, "percent_on_the_guest": 29}, "lowest_empty_orbital": {"eV": 6.55, "percent_on_the_guest": 20}}, "0": {"nearest_atoms_Å": {"N": [1.79, 1.8, 1.8, 1.94]}, "guest_off_its_site_Å": 0.36, "largest_move_of_a_host_atom_Å": 0.32, "the_cell's_moment_μB": 0, "highest_filled_orbital": {"eV": 3.79, "percent_on_the_guest": 27}, "lowest_empty_orbital": {"eV": 7.27, "percent_on_the_guest": 3}}}}}, "structure": {"host": {"relaxed_in": "r²SCAN", "relaxed_by": "our DFT code", "cell": {"a": 3.61}, "sites": [["B", "4a", 0, 0, 0], ["N", "4c", 0.25, 0.25, 0.25]], "starting_structure": "a measured one from the Crystallography Open Database"}, "defect_in_r²SCAN": {"supercell_vectors_Å": [[-7.219, 0.0, 7.219], [0.0, 7.219, 7.219], [-7.219, 7.219, 0.0]], "the_16_nearest_atoms_from_the_guest_by_charge_Å": {"+2": [["N", -1.0, -1.0, 1.0], ["N", 1.0, 1.0, 1.0], ["N", 1.0, -1.0, -1.0], ["N", -1.0, 1.0, -1.0], ["B", -0.01, -1.86, -1.86], ["B", -1.86, -0.01, -1.86], ["B", 1.86, 0.01, -1.86], ["B", 0.01, 1.86, -1.86], ["B", -1.86, -1.86, -0.01], ["B", 1.86, 1.86, -0.01], ["B", -1.86, 1.86, 0.02], ["B", 1.86, -1.86, 0.02], ["B", -1.86, 0.02, 1.87], ["B", -0.02, 1.86, 1.87], ["B", 1.86, -0.02, 1.87], ["B", 0.02, -1.86, 1.87]], "+1": [["N", -0.9, -1.22, 0.9], ["N", 1.22, 0.9, 0.9], ["N", -0.9, 0.9, -1.22], ["N", 1.05, -1.05, -1.05], ["B", -1.73, 1.73, -0.13], ["B", 0.13, 1.73, 1.73], ["B", -1.73, -0.13, 1.73], ["B", -1.74, -0.12, -1.99], ["B", 0.12, 1.74, -1.99], ["B", 0.12, -1.99, 1.74], ["B", 1.99, -0.12, 1.74], ["B", -1.74, -2.0, -0.12], ["B", 2.0, 1.74, -0.12], ["B", 0.1, -1.94, -1.94], ["B", 1.94, -1.94, -0.1], ["B", 1.94, -0.1, -1.94]], "0": [["N", -0.82, 0.82, -1.37], ["N", -0.82, -1.38, 0.81], ["N", 1.38, 0.82, 0.81], ["N", 1.11, -1.11, -1.12], ["B", 0.22, 1.62, 1.61], ["B", -1.62, -0.22, 1.61], ["B", -1.62, 1.62, -0.23], ["B", 2.09, -0.2, 1.64], ["B", 0.2, -2.09, 1.64], ["B", 0.2, 1.64, -2.1], ["B", 2.1, 1.64, -0.2], ["B", -1.64, -0.2, -2.1], ["B", -1.64, -2.1, -0.2], ["N", -0.69, 0.69, 2.52], ["N", -0.69, 2.52, 0.68], ["N", -2.52, 0.68, 0.68]]}}}, "notes": {"on all the methods": ["Charges from +2 to 0 were calculated, in a supercell of 128 atoms whose images lie 10.2 Å apart. There, at one mean-value k-point, away from Γ, VASP relaxed 32 defect structures with PBEsol, and then, with r²SCAN, the best at each charge that the defect held. A relaxation stops, often at its first step in the second functional, once it is predicted to gain under 4 meV more in the first or 8 meV in the second (16 after its first step), and that gain is counted. One that runs out of steps may have up to 50 meV left. The size correction (after Kumagai and Oba) uses a static permittivity of 6.9. Of the structures in PBEsol, 20 began from random distortions, at charges of +2, +1 and 0. Where PBEsol left other forms near the best there, the lowest few were relaxed in r²SCAN too. Last, two in PBEsol began from the best structure of a nearby charge. That stage found no clearly lower state that is counted.", "No run was made at a negative charge, since the search stops where PBEsol shows no level of the defect's own for more electrons, so such a state isn't ruled out.", "Only the nearest neighbours are listed, so longer bonds may be left out.", "Every value leaves out spin–orbit coupling, which in r²SCAN hardly changes the host's gap.", "The host was relaxed with its symmetry kept. On a coarser k-mesh that both codes took, VASP's gap with the supercell's PAW files differs from our DFT code's in HSE06 by −0.008 eV (−0.1%), and in DD-RSH-CAM by −0.005 eV (−0.1%).", "DD-RSH-CAM's share of exact exchange comes from the electronic permittivity in r²SCAN, and wasn't made self-consistent. Fitted to the screening in the random-phase approximation on r²SCAN's bands, its inverse range is 1.65 Å⁻¹.", "The search can still miss a lower structure. In 91 settled defects of a random sample, twelve further random starting structures at each charge that they held lowered the least energy at some Fermi level by over 0.1 eV in 11, in r²SCAN's first supercell. The median of those falls was 0.4 eV (17% of the gap), and the largest 1.9 eV. Counting unstable charges too, 27 of 424 states fell by over 0.1 eV. This record's values include no such further random structures.", "To scale any error here, 0.1 eV is 1.7% of this crystal's gap in HSE06. The tests and other runs of ours that the methods' notes cite mostly used earlier builds of the programs."], "on r²SCAN": ["Aligned by the mean electrostatic potential, HSE06's valence-band top lies 0.70 eV below r²SCAN's, and its conduction-band bottom 0.11 eV above r²SCAN's, whose gap is 4.98 eV with the supercell's settings. Unless it is said below, a deep level stays put while those edges move, so its depth changes by that edge's shift.", "With r²SCAN, VASP also relaxed the states that are stable or nearly so in a larger supercell, of 280 atoms whose images lie 13.0 Å apart, and corrected them likewise. That changed their energies by −0.10 eV at +2, −0.12 eV at +1 and −0.17 eV at 0. The results include those changes, while the structures and the relaxation that follows a capture are the first cell's. Any other charge takes the change of the nearest one that was repeated. Counting from the valence-band top, the first cell alone gave (+2/+1) at 4.00 eV; (+1/0) at 4.47 eV.", "At a charge of +2, it has 4 N at 1.73 Å, where B had 4 N at 1.56 Å. At a charge of +1, with one unpaired electron and 83% of the atoms' spin on one As and three N, it has 4 N at 1.76 to 1.82 Å, where B had 4 N at 1.56 Å. At a charge of 0, it has 4 N at 1.80 to 1.93 Å, where B had 4 N at 1.56 Å, and lies 0.4 Å off the site.", "Of that relaxation, 0.18 eV is the correction for the cell's size, mostly for the ions' polarisation beyond it. The motion and its forces are only those within the cell. By the forces that set off that motion, the phonons' mean energy is 96 meV, and so the Huang–Rhys factor is 14. That makes the band 0.85 eV wide at half its height in the cold, and 0.87 eV at 300 K. The two states' parabolas cross 1.3 eV up, which is the classical barrier to capture without light. Any error in HSE06's gap passes into these energies. Stiff modes rule the phonons' mean energy, so the Huang–Rhys factor is a lower bound. In our tests of an earlier version of this method in GaN, emission peaks were 0.15 to 0.9 eV too low, or 4 to 26% of its gap.", "N₂ is taken as no richer than at 1000 K and 1 bar, and all else is at 0 K.", "The size correction reaches 1.6 eV in the first supercell, so the energy at a charge of +2 is less sure. HSE06 often makes so wide a gap too narrow, by a few tenths of an eV or, in the widest, by over 2 eV, so levels may lie further from one edge or both than is given, and one just inside the true gap may be missed. The edges' error also passes into the formation energies of charged states, and of those with a shallow or localised carrier.", "The chemical potentials rest on energies at 0 K in r²SCAN, by our DFT code, of the elements, the host and any competing phases, each relaxed within its symmetry and searched for lower magnetic states in small cells. Those phases were picked from lists of known and predicted crystals by earlier calculations and learned potentials' estimates, so one may have been missed. Unmeasured cells that seem to be only the host with a little of the guest weren't counted."], "on HSE06": ["Our DFT code then relaxed the perfect cell and three of the defect's structures in HSE06, on the same lattice. The perfect cell's atoms hardly moved. The valence-band top is the perfect cell's highest level, moved by HSE06's step from its k-point to the true top, and the gap of 5.8 eV is HSE06's by our DFT code.", "At each structure's end our DFT code searched for a lower electronic state, with the net spin free. The atoms were held in that search, so it can miss a state that is lower only once they have moved. For the states that count it found none more than 0.03 eV lower.", "With r²SCAN, VASP also relaxed the states that are stable or nearly so in a larger supercell, of 280 atoms whose images lie 13.0 Å apart, and corrected them likewise. That changed their energies by −0.10 eV at +2, −0.12 eV at +1 and −0.17 eV at 0. HSE06 wasn't run in that cell, and its energies at those charges are given the same changes. Any other charge takes the change of the nearest one that was repeated.", "As the Fermi level rises through the gap, the defect's charge goes from +2 to +1, then 0. (+2/+1) lies 3.96 eV above the valence-band top and 1.83 eV below the conduction-band bottom. (+1/0) lies 4.31 eV above the valence-band top and 1.48 eV below the conduction-band bottom. No negative state was found to be stable in the gap.", "At a charge of +2, it has 4 N at 1.73 Å, where B had 4 N at 1.56 Å. At a charge of +1, with one unpaired electron and 54% of the atoms' spin on one As and two N, it has 4 N at 1.77 to 1.83 Å, where B had 4 N at 1.56 Å. At a charge of 0, it has 4 N at 1.80 to 1.94 Å, where B had 4 N at 1.56 Å, and lies 0.4 Å off the site.", "The defect's own relaxation in HSE06 gained 0.00 eV at +2, 0.01 eV at +1 and 0.01 eV at 0.", "At a charge of +1 the defect can capture a hole from the valence-band top, which frees 3.96 eV. The atoms then move, by 2.0 amu^½ Å in mass-weighted distance, and give 1.43 eV to phonons, so the emission peaks at 2.53 eV. Of that relaxation, 0.17 eV is the correction for the cell's size, mostly for the ions' polarisation beyond it. The motion and its forces are only those within the cell. By the forces that set off that motion, the phonons' mean energy is 97 meV, and so the Huang–Rhys factor is 15. That makes the band 0.88 eV wide at half its height in the cold, and 0.90 eV at 300 K. The two states' parabolas cross 1.1 eV up, which is the classical barrier to capture without light. Any error in HSE06's gap passes into these energies. Stiff modes rule the phonons' mean energy, so the Huang–Rhys factor is a lower bound. This hybrid's light, as it's calculated here, wasn't checked against measurement.", "HSE06 often makes so wide a gap too narrow, by a few tenths of an eV or, in the widest, by over 2 eV, so levels may lie further from one edge or both than is given, and one just inside the true gap may be missed."], "on DD-RSH-CAM": ["Our DFT code then relaxed the perfect cell and three of the defect's structures in DD-RSH-CAM, on the same lattice. The perfect cell's atoms hardly moved. The valence-band top is the perfect cell's highest level, moved by DD-RSH-CAM's step from its k-point to the true top, and the gap of 6.5 eV is DD-RSH-CAM's by our DFT code. DD-RSH-CAM's share of exact exchange falls from 100% at short range to 22% at long range, which is the inverse of the crystal's electronic permittivity, and is half way between at 0.3 Å.", "At each structure's end our DFT code searched for a lower electronic state, with the net spin free. The atoms were held in that search, so it can miss a state that is lower only once they have moved. For the states that count it found none more than 0.03 eV lower.", "With r²SCAN, VASP also relaxed the states that are stable or nearly so in a larger supercell, of 280 atoms whose images lie 13.0 Å apart, and corrected them likewise. That changed their energies by −0.10 eV at +2, −0.12 eV at +1 and −0.17 eV at 0. DD-RSH-CAM wasn't run in that cell, and its energies at those charges are given the same changes. Any other charge takes the change of the nearest one that was repeated.", "As the Fermi level rises through the gap, the defect's charge goes from +2 to +1, then 0. (+2/+1) lies 4.52 eV above the valence-band top and 2.02 eV below the conduction-band bottom. (+1/0) lies 4.88 eV above the valence-band top and 1.66 eV below the conduction-band bottom. No negative state was found to be stable in the gap.", "At a charge of +2, it has 4 N at 1.73 Å, where B had 4 N at 1.56 Å. At a charge of +1, with one unpaired electron and 54% of the atoms' spin on one As and two N, it has 4 N at 1.76 to 1.83 Å, where B had 4 N at 1.56 Å. At a charge of 0, it has 4 N at 1.79 to 1.94 Å, where B had 4 N at 1.56 Å, and lies 0.4 Å off the site.", "The defect's own relaxation in DD-RSH-CAM gained 0.01 eV at +2, 0.00 eV at +1 and 0.01 eV at 0.", "At a charge of +1 the defect can capture a hole from the valence-band top, which frees 4.52 eV. The atoms then move, by 2.0 amu^½ Å in mass-weighted distance, and give 1.45 eV to phonons, so the emission peaks at 3.06 eV. Of that relaxation, 0.17 eV is the correction for the cell's size, mostly for the ions' polarisation beyond it. The motion and its forces are only those within the cell. By the forces that set off that motion, the phonons' mean energy is 98 meV, and so the Huang–Rhys factor is 15. That makes the band 0.89 eV wide at half its height in the cold, and 0.91 eV at 300 K. The two states' parabolas cross 1.6 eV up, which is the classical barrier to capture without light. Any error in DD-RSH-CAM's gap passes into these energies. Stiff modes rule the phonons' mean energy, so the Huang–Rhys factor is a lower bound. This hybrid's light, as it's calculated here, wasn't checked against measurement."]}, "run_times": ["HSE06 single point, with a search for lower states, in our DFT code, 2 runs (128 atoms): 91 to 215 s each on 8 vCPUs (AMD EPYC).", "HSE06 relaxation, with a search for lower states, in our DFT code, 4 runs (128 atoms): 81 to 549 s each on 8 vCPUs (AMD EPYC, Intel Xeon).", "HSE06 band edges of the host in our DFT code (2 atoms): 5 s on 16 vCPUs (AMD EPYC).", "DD-RSH-CAM single point, with a search for lower states, in our DFT code, 2 runs (128 atoms): 271 to 276 s each on 8 vCPUs (AMD EPYC, Intel Xeon).", "DD-RSH-CAM relaxation, with a search for lower states, in our DFT code, 4 runs (128 atoms): 178 to 1,364 s each on 8 vCPUs (AMD EPYC, Intel Xeon).", "DD-RSH-CAM band edges of the host in our DFT code (2 atoms): 8 s on 16 vCPUs (AMD EPYC).", "HSE06 single point of a reference in our DFT code, 2 runs (2 to 12 atoms): 19 to 65 s each on 8 vCPUs (AMD EPYC).", "r²SCAN single point, with a search for lower states, in our DFT code, 4 runs (128 atoms): 38 to 123 s each on 8 vCPUs (AMD EPYC, Intel Xeon).", "r²SCAN single point of a reference in our DFT code, 2 runs (2 to 12 atoms): 3 to 7 s each on 8 vCPUs (AMD EPYC).", "G₀W₀ of the host in our DFT code (2 atoms): 7 s on 16 vCPUs (AMD EPYC).", "G₀W₀ of a doped supercell in our DFT code, 2 runs (128 atoms): 155 to 163 s each on 16 vCPUs (Intel Xeon)."]}